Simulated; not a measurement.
{"formula": "K3Mo10O30", "space_group": "C2/m", "property": "sound speeds, the Debye temperature, and rough estimates of the thermal conductivity", "method": {"name": "Christoffel's equation for sound, starting from the crystal as relaxed in PBE+D3", "program": "dft", "run_in": "PBE+D3", "by_quantity": ["Debye temperature, longitudinal speed of sound, transverse speed of sound: PBE+D3, from the elastic constants"], "in_general": "The elastic constants, from strained cells in the ground state's own method, give the speeds and the Debye temperature. Cahill's model gives the conductivity of a glass, and Slack's formula a rough one for the crystal, with no scattering calculated and the anharmonicity guessed from Poisson's ratio. In our test on 51 measured crystals, with r²SCAN's elastic constants, Slack's was typically off by a factor of 2.6, either way. The ground state's own program gives the stresses. Our own scripts fit the elastic constants to them, and apply the published formulas."}, "caution": "Some of these results are doubtful; see the notes after them.", "values": {"longitudinal_sound_speed_of_a_polycrystal_in_km/s": 4.77, "shear_sound_speed_of_a_polycrystal_in_km/s": 2.84, "Debye_mean_of_the_sound_speeds_in_km/s": 2.85, "highest_sound_speed_in_any_direction_in_km/s": 7.74, "lowest_sound_speed_in_any_direction_in_km/s": 1.98, "acoustic_impedance_of_a_polycrystal_in_MRayl": 20.0, "Debye_temperature_from_the_elastic_constants_in_K": 349, "least_lattice_thermal_conductivity_at_300_K_by_Cahill's_model_in_W/(m_K)": 0.89, "lattice_thermal_conductivity_at_300_K_by_Slack's_formula_in_W/(m_K)": null}, "structure": {"cell": {"a": 18.513, "b": 7.554, "c": 10.04, "beta": 118.65}, "sites": [["K", "2a", 0, 0, 0], ["K", "4i", 0.3158, 0, 0.7783], ["Mo", "4i", 0.2743, 0, 0.3276], ["Mo", "8j", 0.0791, 0.2452, 0.4556], ["Mo", "8j", 0.1381, 0.2508, 0.8466], ["O", "4e", 0.25, 0.25, 0], ["O", "4i", 0.0801, 0, 0.4871], ["O", "4i", 0.1418, 0, 0.8311], ["O", "4i", 0.1812, 0, 0.1658], ["O", "4i", 0.2514, 0, 0.4744], ["O", "4i", 0.3449, 0, 0.1887], ["O", "4i", 0.4141, 0, 0.5099], ["O", "8j", 0.0378, 0.2524, 0.6473], ["O", "8j", 0.0891, 0.2809, 0.9511], ["O", "8j", 0.0996, 0.2469, 0.3077], ["O", "8j", 0.1852, 0.2579, 0.6588]], "relaxed_in": "PBE+D3", "starting_structure": "a measured one from the Crystallography Open Database"}, "notes_on_the_results": {"notes": ["Sound, from the elastic constants by the DFT code's PBE+D3: in a polycrystal 4.77 km/s lengthwise and 2.84 in shear, from a bulk modulus of 50.6 GPa, a shear modulus of 33.8 GPa and a density of 4.20 g/cm³. Its acoustic impedance is 20.0 MRayl.", "The three waves' speeds in km/s are 3.63, 2.59 and 2.50 along a; 7.74, 3.26 and 2.23 along b; 3.91, 2.50 and 2.49 along c. Over all directions they range from 1.98 to 7.74.", "Debye temperature: 349 K, from a mean speed of 2.85 km/s, which is over the single crystal's directions and weights the slowest waves most.", "Cahill's model gives 0.89 W/(m K) at 300 K for the conductivity that its lattice would have as a glass, which is roughly the least that it could have.", "In PBE+D3 it is a metal, whose electrons carry and scatter heat, so Slack's estimate is left out.", "A strain moves atoms by up to 0.12 Å, so a constant may depend on the strain's size."]}, "run_times": {"this_calculation": ["PBE+D3 relaxation in a fixed cell for the elastic constants, 19 runs (43 atoms, 294 k-points): from 4.0 min (5 steps) to 32 min (11 steps) on 16 vCPUs, summing to 3.5 h.", "PBE+D3 single point for the elastic constants (43 atoms, 294 k-points): 87 s on 16 vCPUs (Intel Xeon).", "Together these used 57 vCPU-hours."]}}